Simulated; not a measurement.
{"formula": "LaCeBeN3", "space_group": "P2_1/m", "property": "orbital make-up of the electronic states", "method": {"name": "r²SCAN, with Löwdin's projections of the states", "program": "our DFT code", "known_error": "In our tests on 61 crystals, our DFT code and VASP agreed within 0.05 eV on a centre and 1 point on a share nine times in ten, but another choice of orbitals often changes a share by 10 to 60% of itself, and typically moves a centre by 0.1 eV, or by 0.3 for an early metal's d and 0.7 for a metal's p."}, "notes": ["Our DFT code projects the states on free atoms' orbitals, made orthogonal by Löwdin's method, and our own script averages over energy, so counts and shares are approximate.", "A shell's centre is the mean energy of the middle 80% of its filled states, over all its element's atoms, and its marks are the means around their 10% and 90% points. Its count includes its share of the bonds, so a formally empty shell has one too.", "What a shell has below the lowest energy that is counted, as in the 2s bands of N, O and F, is left out, so its count can be short.", "Energies are from the valence-band top, and states are counted down to −12 eV. A shell may have gaps between its marks, so its centre is a mean and needn't be a level. Weight in a distant band can pull a mark far out, and the centre too.", "The shares of the highest filled and the lowest empty state are means over any states that are degenerate with them. Those within 0.3 eV can differ, since a flatter band nearby can outweigh that state.", "The rest of the states lies in shells that aren't named, such as most elements' outer s, or in no orbital, as between the atoms. Most metals' empty p shells aren't projected on, so their neighbours' counts and shares take in part of that weight.", "The d shells of La and Ce are wide enough to take in part of the neighbours' states, so their weight in the filled states can be too high.", "The f shell of La is empty in the free atom, so its count is mixed in from other states, and its weight in the filled states depends much on the projection.", "These states are calculated without spin–orbit coupling, which would split Ce 4f."], "structure": {"cell": {"a": 6.984, "b": 3.428, "c": 7.403, "beta": 100.1}, "sites": [["La", "2e", 0.2145, 0.25, 0.1714], ["Ce", "2e", 0.1887, 0.25, 0.6537], ["Be", "2e", 0.6005, 0.25, 0.0715], ["N", "2e", 0.4921, 0.25, 0.8504], ["N", "2e", 0.8467, 0.25, 0.1254], ["N", "2e", 0.8509, 0.25, 0.5808]], "relaxed_in": "r²SCAN", "starting_structure": "a calculated one from the Alexandria database"}, "values": {"filled_shells": {"La 5d": {"electrons_per_atom": 1.4, "centre_eV": -2.19, "lower_mark_eV": -5.1, "upper_mark_eV": -0.9}, "La 4f": {"electrons_per_atom": 0.2, "centre_eV": -1.34, "lower_mark_eV": -3.5, "upper_mark_eV": -0.4}, "Ce 5d": {"electrons_per_atom": 1.7, "centre_eV": -2.25, "lower_mark_eV": -5.6, "upper_mark_eV": -1.0}, "Ce 4f": {"electrons_per_atom": 0.9, "centre_eV": -0.96, "lower_mark_eV": -2.4, "upper_mark_eV": -0.3}, "N 2p": {"electrons_per_atom": 4.0, "centre_eV": -1.78, "lower_mark_eV": -3.7, "upper_mark_eV": -0.5}}, "shares_within_0.3_eV_of_the_valence_band_top_percent": {"N 2p": 74, "Ce 4f": 14, "La 5d": 2, "La 4f": 2, "Ce 5d": 2, "the rest": 6}, "shares_within_0.3_eV_of_the_conduction_band_bottom_percent": {"Ce 4f": 39, "La 5d": 36, "Ce 5d": 17, "N 2p": 4, "La 4f": 2, "the rest": 3}, "shares_of_the_highest_filled_state_percent": {"N 2p": 75, "Ce 4f": 14, "La 5d": 3, "Ce 5d": 2, "La 4f": 1, "the rest": 5}, "shares_of_the_lowest_empty_state_percent": {"La 5d": 51, "Ce 5d": 29, "N 2p": 8, "Ce 4f": 6, "La 4f": 2, "the rest": 3}}, "ground_state": {"method": "r²SCAN", "program": "our DFT code", "energy_above_hull_meV_per_atom": 20, "magnetic_order": "none"}, "notes_on_the_results": {"notes": ["The remaining notes are on the crystal's structure and ground state.", "At its size, the gap in r²SCAN is typically 20 to 40% too narrow, by our tests, and can be under half the real one."]}, "run_times": {"this_property": ["Our DFT code, r²SCAN single point with density of states (12 atoms, 128 k-points, 1,024-point k-mesh for the density of states): 26 s on 16 vCPUs (Intel Xeon)."]}}